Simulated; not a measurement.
{"formula": "Ag2ScInSe4", "space_group": "I-4", "property": "refractive index and optical absorption", "method": {"name": "r²SCAN+rVV10 by independent particles, moved to HSE06's gap, without excitons, local fields, phonons or spin–orbit coupling", "program": "dft", "known_error": "In our tests on 54 crystals with direct gaps over 1.2 eV, it missed the refractive index measured below the gap by 3% on average, while Abbe numbers were about a quarter too high, and absorption near the edge was often only half the measured."}, "notes": ["The onsets share the error of HSE06's gap. In our tests on 80 compounds of Cu or Ag, HSE06 missed the measured gap by 0.35 eV on average, and was usually too narrow.", "The remaining notes are on the crystal's structure and ground state.", "r²SCAN+rVV10 puts Cu's and Ag's filled d levels too high, so such a compound's gap is typically 0.6 to 1.1 eV too narrow, and can close."], "values": {"refractive_index_at_long_wavelengths": 2.56, "electronic_permittivity": 6.57, "refractive_index_at_589_nm": 2.88, "refractive_index_at_589_nm_by_polarisation": {"across c": 2.86, "along c": 2.92}, "birefringence_at_long_wavelengths": 0.005, "birefringence_at_589_nm": 0.056, "abbe_number": null, "onset_of_direct_absorption_at_1_per_μm_eV": 2.29, "onset_above_band_gap_eV": 0.11, "onset_of_direct_absorption_at_10_per_μm_eV": 2.83, "direct_absorption_at_589_nm_per_μm": 0, "efficiency_of_an_ideal_solar_cell_0.5_μm_thick_by_direct_absorption_percent": 15.8}, "structure": {"cell": {"a": 6.064, "c": 11.917}, "sites": [["Ag", "2a", 0, 0, 0], ["Ag", "2c", 0, 0.5, 0.25], ["Sc", "2b", 0, 0, 0.5], ["In", "2d", 0, 0.5, 0.75], ["Se", "8g", 0.241, 0.2488, 0.624]], "relaxed_in": "r²SCAN+rVV10", "starting_structure": "a calculated one from the Alexandria database"}, "ground_state": {"method": "r²SCAN+rVV10", "program": "dft", "energy_above_hull_meV_per_atom": 99, "magnetic_order": "none"}, "notes_on_the_results": {"notes": ["Every transition is moved up by 0.60 eV, which makes the least direct gap 2.23 eV, as in HSE06. The band gap in HSE06 is 2.17 eV, and without phonons nothing is absorbed between the two.", "The transition across r²SCAN+rVV10's least direct gap, at Γ, is allowed: its Kane energy 2|p|²/m is 1.40 eV, as a mean over polarisations (0.00 across c and 4.2 along c).", "Some polarisation reaches 1 per μm at 2.23 eV, and at 2.41 eV all of them do, a spread of 0.18 eV. By axis, it is first reached at 2.41 eV across c and 2.23 eV along c.", "Up to 9 eV, the mean ε₂, smoothed by 0.1 eV, has peaks of 4.6 at 3.1 eV and 10 at 4.0 eV.", "The mean index rises by 0.3510 from 656 to 486 nm, for an Abbe number of 5.4, which doesn't count, since the crystal absorbs at or near those wavelengths.", "Sunlight (AM1.5G) offers 11.1 mA/cm² above the band gap of 2.17 eV, of which a film 500 nm thick on a mirror, with no reflection at its front, absorbs 9.2 by direct transitions. With only the radiative loss of a perfect absorber with that gap, a film's efficiency would be 15.8%."]}, "run_times": {"this_property": ["HSE06 single point with band energies (8 atoms, 4×4×4 k-mesh, bands at 2 k-points): 24 s on 16 vCPUs (AMD EPYC).", "r²SCAN+rVV10 single point with independent-particle optics (8 atoms, 75 k-points, 108 bands, k·p interpolation between the k-points): 44 s on 4 vCPUs (AMD EPYC).", "r²SCAN+rVV10 single point with independent-particle optics (8 atoms, 75 k-points, 1 k-point for the optics, 21 empty bands): 41 s on 4 vCPUs (AMD EPYC).", "Together these used 12 vCPU-minutes."]}}